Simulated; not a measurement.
{"formula": "Ag2AuF", "space_group": "P4/mmm", "property": "plasma frequency and Fermi velocity", "method": {"name": "r²SCAN", "program": "The DFT code and BoltzTraP2 26.3.1", "known_error": "In our tests on 28 metals, its plasma frequencies missed the measured ones by 13% in the median and were mostly too high, most of all in the magnets Fe and FeSn, at 1.7 and 2.6 times the measured."}, "notes": ["BoltzTraP2 interpolated the bands from 315 irreducible k-points. The sums over the Fermi surface are at 300 K, without spin–orbit coupling. The plasma frequency is Drude's, unscreened. All electrons are taken to have one mean free path λ, which isn't calculated. Correlations that make electrons heavier are left out."], "structure": {"cell": {"a": 2.893, "c": 7.295}, "sites": [["Ag", "2g", 0, 0, 0.2818], ["Au", "1c", 0.5, 0.5, 0], ["F", "1d", 0.5, 0.5, 0.5]], "relaxed_in": "r²SCAN", "starting_structure": "a calculated one from the Alexandria database"}, "values": {"plasma_frequency_eV": 5.55, "rms_fermi_velocity_1e5_m_per_s": 11.2, "resistivity_times_mean_free_path_1e-16_ohm_m2": 18.4, "lowest_plasma_frequency_eV": 2.86, "highest_plasma_frequency_eV": 6.49, "resistivity_times_mean_free_path_along_best_axis_1e-16_ohm_m2": 13.7, "resistivity_times_mean_free_path_along_worst_axis_1e-16_ohm_m2": 57.8}, "ground_state": {"method": "r²SCAN", "program": "dft", "energy_above_hull_meV_per_atom": 2, "magnetic_order": "none"}, "notes_on_the_results": {"notes": ["The plasma frequency is 6.49 eV in the ab plane and 2.86 along c, with a root mean square of 5.55. On their own k-mesh, these sums have 0.14 states per eV and atom at the Fermi level.", "The resistivity times λ is 13.7 × 10⁻¹⁶ Ω m² in the ab plane and 57.8 along c, with a harmonic mean of 18.4."]}, "run_times": {"this_property": ["r²SCAN single point with band energies, 3 runs (4 atoms, 726 k-points): from 10 s (bands at 315 k-points) to 14 s (bands at 320 k-points) on 4 vCPUs (AMD EPYC), summing to 35 s.", "BoltzTraP2, band interpolation and Boltzmann transport, 2 runs (4 atoms, 2 bands): 6 s (126 irreducible k-points) and 6 s (315 irreducible k-points) on 4 vCPUs (Intel Xeon).", "Together these used 3.1 vCPU-minutes."]}}